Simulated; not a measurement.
{"formula": "AgPd(SO4)2", "space_group": "P-1", "property": "band gap", "method": {"name": "HSE06, without phonons or spin–orbit coupling", "program": "dft", "known_error": "In our one test on a magnet of a 4d or 5d metal HSE06's gap was about 2 eV wider than the measured one, and in 44 magnetic insulators of 3d metals it missed by 0.7 eV on average."}, "notes": ["Whether the gap is direct is judged in the zone of the magnetic cell, which is twice as large as the crystal's primitive cell and folds its bands.", "The remaining notes are on the crystal's structure and ground state.", "r²SCAN can choose the wrong magnetic order, or give one to a crystal that really has none."], "values": {"band_gap_eV": 2.21, "gap_type": "indirect", "least_direct_gap_eV": 2.28, "sizes_of_the_largest_moments_within_atomic_spheres_μB": {"Pd": 0.63}}, "structure": {"cell": {"a": 4.663, "b": 4.756, "c": 7.794, "alpha": 75.55, "beta": 73, "gamma": 60.92}, "sites": [["Ag", "1a", 0, 0, 0], ["Pd", "1h", 0.5, 0.5, 0.5], ["S", "2i", 0.2344, 0.2517, 0.259], ["O", "2i", 0.0894, 0.4709, 0.6693], ["O", "2i", 0.2119, 0.9429, 0.318], ["O", "2i", 0.3078, 0.3185, 0.0626], ["O", "2i", 0.4873, 0.766, 0.671]], "relaxed_in": "r²SCAN", "starting_structure": "a calculated one from the Alexandria database"}, "ground_state": {"method": "r²SCAN", "program": "dft", "energy_above_hull_meV_per_atom": 18, "band_gap_eV": 0.9, "magnetic_order": "antiferromagnetic"}, "notes_on_the_results": {"notes": ["The remaining notes are on the crystal's structure and ground state.", "The crystal's relaxation began in space group R-3 with 12 atoms in the primitive cell, and didn't keep that symmetry."]}, "run_times": {"this_property": ["HSE06 single point with band energies (24 atoms, 30 k-points, bands at 8 k-points, spin-polarised): 55 s on 16 vCPUs (AMD EPYC)."]}}